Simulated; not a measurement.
{"formula": "Sc3N2", "space_group": "R-3m", "property": "band gap", "method": {"name": "HSE06, without phonons or spin–orbit coupling", "program": "dft", "known_error": "In our tests HSE06 left no gap in two magnets that are measured to have one of about 1 eV or more."}, "notes": ["The calculation keeps the crystal's symmetry, so it could miss a gap that needs orbitals or charges to order, or atoms to pair."], "caution": "The crystal's structure or ground state is in some doubt; see the notes after the results.", "structure": {"cell": {"a": 3.208, "c": 23.96}, "sites": [["Sc", "3a", 0, 0, 0], ["Sc", "6c", 0, 0, 0.2292], ["N", "6c", 0, 0, 0.3891]], "relaxed_in": "r²SCAN", "starting_structure": "a calculated one, made by putting other elements into a structure from the Materials Project or the Crystallography Open Database and relaxing it with the learned potential PET-OMat"}, "values": {"band_gap_eV": 0.0, "sizes_of_the_largest_moments_within_atomic_spheres_μB": {"Sc": 0.11}}, "ground_state": {"method": "r²SCAN", "program": "dft", "energy_above_hull_meV_per_atom": 24, "band_gap_eV": 0.0, "magnetic_order": "antiferromagnetic"}, "notes_on_the_results": {"notes": ["The remaining notes are on the crystal's structure and ground state.", "Another structure of this formula, one from Alexandria in space group P-3m1, lies 11 meV per atom below the crystal.", "Only some starts reach its moments, and DFT often gives such a metal moments that the real one lacks, so this one's may not be real."]}, "run_times": {"this_property": ["HSE06 single point with band energies (5 atoms, 432 k-points, bands at 6 k-points, spin-polarised): 2.3 min on 16 vCPUs (AMD EPYC)."]}}